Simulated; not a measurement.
{"series": "Ions by the loss of X from In(AsH3)X2, in the gas", "what_changes": "the ligand X", "about": "These values are gathered from the members' own records, and the series may have further members that aren't given here. A pair of members is compared in the methods that have both. The methods disagree on it if two put it in opposite orders, each by more than any stated margin, and it's otherwise too close to tell if one is within that margin. Signs are counted likewise. A percentage is null where the mean size is within the margin. Agreement between methods doesn't show that they're right.", "quantities": [{"quantity": "the threshold at 0 K of dissociative attachment, with the electron on what is lost, in eV"}, {"quantity": "the threshold at 0 K of dissociative ionisation, in eV", "methods_and_checks": ["A threshold is the least energy that an electron has to bring for the parts at rest, with no barrier or resonance calculated, and a negative one means that the step gives out energy. Single points in PySCF, in a triple-zeta basis with diffuse functions (quadruple zeta for CCSD(T)), on ωB97X-D3(BJ) structures, with a shared spin–orbit shift and, unless the value is vertical, zero-point energy. A member may never have been made. Each ion has the lowest form that any start reached. Other isomers weren't searched for, and may lie lower. The check that follows covers only the members that are marked as within it. On 16 measured thresholds of dissociative ionisation (of halomethanes, three hydrides and three carbonyls), ωB97M-V is off by a mean of 0.25 eV (2.1%), which passes the limit of 3% that was set beforehand, as do its trends."], "members": [{"member": "e⁻ + InMe2(AsH3) → InMe(AsH3)⁺ + CH3 + 2 e⁻ (X = Me)", "ωB97M-V": 8.1, "PBE0-D3(BJ)": 7.95, "r²SCAN-D4": 7.88, "B2GP-PLYP-D3(BJ)": 7.91, "CCSD(T)": 8.08}, {"member": "e⁻ + InCl2(AsH3) → InCl(AsH3)⁺ + Cl + 2 e⁻ (X = Cl)", "ωB97M-V": 10.44, "PBE0-D3(BJ)": 10.36, "r²SCAN-D4": 10.47, "B2GP-PLYP-D3(BJ)": 10.32, "CCSD(T)": 10.4}], "agreement": {"margin": 0.05, "all methods": {"on_each_member's_sign": {"agree": 2, "disagree": 0}, "on_each_pair's_order": {"agree": 1, "disagree": 0}}, "PBE0-D3(BJ) against ωB97M-V": {"on_each_member's_sign": {"agree": 2, "disagree": 0}, "on_each_pair's_order": {"agree": 1, "disagree": 0}, "mean_difference": -0.115, "mean_absolute_difference_as_percent_of_the_mean_size": 1.2, "mean_absolute_difference_in_changes_between_members_as_percent_of_their_mean_size": 3.0}, "r²SCAN-D4 against ωB97M-V": {"on_each_member's_sign": {"agree": 2, "disagree": 0}, "on_each_pair's_order": {"agree": 1, "disagree": 0}, "mean_difference": -0.095, "mean_absolute_difference_as_percent_of_the_mean_size": 1.3, "mean_absolute_difference_in_changes_between_members_as_percent_of_their_mean_size": 10.7}, "B2GP-PLYP-D3(BJ) against ωB97M-V": {"on_each_member's_sign": {"agree": 2, "disagree": 0}, "on_each_pair's_order": {"agree": 1, "disagree": 0}, "mean_difference": -0.155, "mean_absolute_difference_in_changes_between_members_as_percent_of_their_mean_size": 3.0}, "CCSD(T) against ωB97M-V": {"on_each_member's_sign": {"agree": 2, "disagree": 0}, "on_each_pair's_order": {"agree": 1, "disagree": 0}, "mean_difference": -0.03, "mean_absolute_difference_as_percent_of_the_mean_size": 0.3, "mean_absolute_difference_in_changes_between_members_as_percent_of_their_mean_size": 0.9}}}, {"quantity": "the threshold at 0 K of dissociative attachment, with the electron on what remains, in eV"}]}